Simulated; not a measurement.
{"formula": "La3Rh7Cu2", "space_group": "R-3m", "property": "Bader charges", "method": {"name": "r²SCAN, with Bader's analysis of the density", "program": "our DFT code", "known_error": "In our tests on over 100 crystals, our DFT code's and VASP's mean charges of an element differed by 0.01 e in the median, and by about 0.3 e at most, in perchlorates, where our DFT code's match a calculation with all the electrons."}, "notes": ["Sites are numbered by element in the order of the structure's list, and are given only where an element's atoms differ by 0.05 e or more.", "A Bader charge is not an oxidation state: in a salt it's usually smaller, and in an alloy it also counts how the atoms share the space.", "Our own script averages the atoms' charges, and gives any maximum of the density on a bond between two like atoms of a non-metal or metalloid to those atoms.", "Electrons between the atoms, as in an electride, count as an atom's unless the density has a maximum there."], "structure": {"cell": {"a": 5.356, "c": 25.53}, "sites": [["La", "3a", 0, 0, 0], ["La", "6c", 0, 0, 0.1392], ["Rh", "3b", 0, 0, 0.5], ["Rh", "18h", 0.1652, 0.8348, 0.2526], ["Cu", "6c", 0, 0, 0.3339]], "relaxed_in": "r²SCAN", "starting_structure": "a calculated one from the Alexandria database"}, "values": {"mean_charges_e": {"La": 1.46, "Rh": -0.61, "Cu": -0.04}, "charges_of_unlike_sites_e": {"La1": 1.58, "La2": 1.4}, "mean_basin_volumes_Å3": {"La": 19.7, "Rh": 18.1, "Cu": 12.9}}, "ground_state": {"method": "r²SCAN", "program": "our DFT code", "energy_above_hull_meV_per_atom": 0, "magnetic_order": "none"}, "run_times": {"this_property": ["Our DFT code, r²SCAN single point with Bader charges (12 atoms, 500 k-points): 40 s on 4 vCPUs (AMD EPYC)."]}}